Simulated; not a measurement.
{"material": "amorphous C₅₉Si₂₃N₁₈ at 2.581 g/cm³", "nominal_atomic_percent": {"C": 59.0, "N": 18.0, "Si": 23.0}, "how_its_cells_were_made": "Learned potentials (NEPs) cooled 6 melts of about 100 atoms (starting temperature 4000 to 4300 K) at 8.8 to 38 K/ps, at the stated density. Of several coolings of each, the amorphous one of lowest energy was annealed by the learned potential PET-MAD. The amorphous ones were 4 from NEP89. VASP, in r²SCAN+rVV10 without spin, then relaxed each glass's atoms at 0 K. Springs hindered gas molecules from forming while it was hot. The density is an input. So fast a quench leaves far more dangling bonds than a real film has, and the composition may really crystallise or unmix.", "cell": "Number 1 of 4. One cell's values scatter about the glass's.", "atoms_in_the_cell": {"C": 59, "N": 18, "Si": 23}, "structure": {"method": "A learned potential's quench, last relaxed in r²SCAN+rVV10 by our DFT code.", "cubic_cell_side_angstrom": 10.111, "positions_angstrom": {"C": [[3.15, 8.28, 6.65], [9.98, 9.45, 4.47], [7.51, 3.72, 4.16], [1.1, 0.24, 2.68], [4.98, 4.16, 3.82], [0.77, 1.02, 7.6], [6.88, 9.18, 6.45], [4.85, 5.38, 4.7], [0.06, 1.63, 6.52], [8.47, 2.92, 4.8], [1.73, 4.55, 4.2], [5.73, 8.26, 6.94], [7.59, 8.22, 8.57], [7.85, 8.65, 5.18], [4.37, 9.17, 7.1], [3.21, 2.83, 2.39], [3.89, 1.17, 5.69], [9.85, 3.28, 4.76], [0.22, 4.86, 1.38], [9.73, 0.11, 2.35], [1.43, 6.98, 4.88], [7.74, 9.41, 7.67], [4.09, 3.26, 1.23], [1.99, 2.59, 5.51], [5.89, 6.2, 5.3], [2.76, 1.66, 6.28], [2.24, 1.3, 7.68], [0.58, 2.58, 5.65], [6.64, 9.25, 2.81], [5.82, 2.13, 4.68], [5.24, 7.19, 6.03], [3.46, 3.63, 9.98], [2.18, 5.81, 4.58], [6.12, 0.24, 6.0], [9.02, 9.77, 3.48], [2.55, 3.42, 4.58], [3.78, 3.04, 3.81], [7.74, 9.33, 3.81], [7.45, 8.37, 10.08], [3.6, 6.09, 4.89], [2.6, 7.68, 1.91], [4.44, 1.7, 4.39], [9.35, 8.75, 5.47], [0.34, 4.27, 3.9], [8.68, 0.29, 7.64], [1.18, 9.74, 4.06], [1.44, 5.54, 1.08], [7.19, 7.21, 0.63], [6.7, 1.39, 5.41], [6.17, 3.36, 4.22], [6.31, 7.53, 8.11], [8.86, 1.21, 6.52], [9.93, 0.4, 8.45], [5.8, 6.36, 8.53], [8.01, 1.81, 5.58], [1.91, 6.66, 1.56], [3.85, 6.98, 6.12], [9.81, 4.59, 2.64], [4.78, 0.18, 6.22]], "N": [[8.77, 6.3, 6.35], [0.47, 7.33, 7.82], [9.09, 0.32, 1.2], [8.88, 2.73, 10.07], [2.91, 6.3, 8.7], [4.28, 4.09, 7.34], [1.36, 1.67, 0.35], [6.98, 4.42, 1.48], [7.8, 6.47, 3.35], [6.59, 1.38, 0.94], [3.96, 8.72, 3.97], [8.59, 5.43, 9.12], [1.04, 4.01, 8.93], [2.64, 9.09, 9.47], [4.13, 0.09, 1.55], [4.6, 1.39, 9.12], [6.32, 3.72, 9.33], [5.13, 6.45, 2.22]], "Si": [[7.23, 2.9, 0.39], [3.89, 7.21, 3.15], [7.36, 9.92, 1.13], [8.04, 4.84, 2.86], [2.12, 7.77, 8.26], [6.92, 5.48, 9.72], [1.76, 1.89, 2.04], [2.07, 2.62, 9.18], [0.1, 7.27, 6.06], [3.55, 0.15, 8.48], [2.41, 8.66, 4.9], [4.24, 5.71, 7.71], [9.68, 4.26, 9.8], [9.84, 1.24, 10.04], [7.64, 6.72, 5.08], [8.94, 6.74, 8.06], [2.63, 9.34, 1.1], [5.25, 4.66, 2.01], [6.67, 7.33, 2.35], [4.86, 1.46, 0.71], [2.3, 5.03, 9.65], [4.79, 10.02, 3.21], [4.77, 3.26, 8.7]]}}, "density": {"method": "It's an input.", "g_per_cm3": 2.58}, "pressure": {"method": "The static pressure at that density, in r²SCAN+rVV10 by our DFT code.", "known_error": "It was within 1.5 GPa of VASP's in 19 films. It depends on the quench, and isn't a prediction of a deposited film's stress.", "gpa": -1.7}, "thermal_conductivity": {"method": "Calculated by the harmonic theory of Allen and Feldman, in r²SCAN+rVV10 without spin, by our plane-wave PAW DFT code. That relaxed the cell's atoms again at its volume, to 0.003 eV/Å, and found its force constants by perturbation theory, at 500 eV and the k-point (¼, ¼, ¼). They were interpolated to 4×4×4 wavevectors. The long-ranged forces of the Born charges are left out in this cell, where the filled and empty levels at that k-point, which may be a defect's, lie within 0.5 eV, and the levels there are smeared by 0.05 eV. A mode's diffusivity sums its couplings to the others by the heat flux, and we gave that sum's delta function a Gaussian's standard deviation of 2.2 meV, which is four spacings of the lower half of the modes. The modes have Bose–Einstein statistics, and the structure is frozen at every temperature. Anharmonicity, the long free paths of sound waves, any electrons' heat and a film's interfaces are left out.", "known_error": "It failed its check, and can read far too low. For 17 films of silicon nitride, silicon and carbon at room temperature, it gave a median 0.7 of the measured value, and 0.4 to 1.0 for eight in ten. It told them apart no better than one constant does. Hydrogenated silicon came out at a third of the measured value, and a bulk diamond-like carbon at under a tenth. Three carbon films read 0.8 to 1.5 at room temperature, and 0.4 to 0.9 at 100 K.", "cautions": ["Some of these results are doubtful; see the notes after them."], "at_300_k_w_per_m_k": 1.31, "along_x_y_and_z_at_300_k_w_per_m_k": [1.69, 1.25, 0.995], "by_temperature_w_per_m_k": {"100 K": 0.423, "150 K": 0.722, "200 K": 0.969, "250 K": 1.16, "300 K": 1.31, "400 K": 1.51, "500 K": 1.64, "600 K": 1.72}, "notes_on_the_results": {"cautions": ["In this cell, halving or doubling the Gaussian changes the value at 100 K by 14%."]}}, "notes_on_the_results": {"remarks": ["2 of the 6 melts ended with crystallites or stacked layers, and are left out."]}, "run_times": ["r²SCAN+rVV10 relaxation, perturbation theory and Allen–Feldman sums in our DFT code (100 atoms): 504 s on 16 vCPUs (AMD EPYC)."]}